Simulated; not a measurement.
{"formula": "CoSnF4", "space_group": "P-1", "property": "Mössbauer parameters", "of": {"nucleus": "119Sn"}, "method": {"name": "r²SCAN", "program": "dft", "known_error": "In our tests its isomer shifts missed 27 measured ones by 0.12 mm/s on average, and its splittings were typically a quarter off, and too large for tin(II)."}, "notes": ["The parameters are for atoms at rest. Velocities are for the γ ray of 23.87 keV. They are calculated without the U, on the structure and in the magnetic order that r²SCAN+U gave. The splitting has the sign of eQVzz, for the excited level's tabulated quadrupole moment Q of −132 mb (Stone, IAEA, INDC(NDS)-0833, 2021).", "The hyperfine field rests on the calculated magnetic order, leaves out its orbital and dipolar parts, and isn't given as a value. At Sb in Pd₂MnSb it was 15% too large (Phys. Rev. C 13, OSTI 7362589).", "The isomer shift is against CaSnO₃ or SnO₂, from the density at the nucleus by a straight line that is fitted to the measured shifts of 27 sites. How well it ranks similar crystals hasn't been tested.", "Spin–orbit coupling is left out, which can move the gradients at and beside Sn. In our tests it moved some heavy elements' by next to nothing, and Bi's in Bi₂Se₃ by over half.", "The gradients are those of the magnetic state, whose order, uneven filling of the orbitals or slight distortion can give a site a gradient or an asymmetry that the structure's symmetry forbids.", "The remaining notes are on the crystal's structure and ground state.", "In our tests on five chlorides and bromides, the gap in r²SCAN with a U was up to 1.5 eV too narrow. We have tested no fluoride, whose gap may be several eV too narrow.", "r²SCAN+U can choose the wrong magnetic order, or give one to a crystal that really has none."], "caution": "The crystal's structure or ground state is in some doubt; see the notes after the results.", "values": {"sites": {"Sn": {"isomer_shift_mm_per_s": 3.83, "quadrupole_splitting_mm_per_s": 1.57, "Vzz_1e21_V_per_m2": -18.7, "asymmetry": 0.28, "Vzz_axis": "at 25° to its shortest bond (to F)", "contact_hyperfine_field_T": null}}}, "structure": {"cell": {"a": 5.039, "b": 5.478, "c": 6.694, "alpha": 72.63, "beta": 70.98, "gamma": 90.05}, "sites": [["Co", "1a", 0, 0, 0], ["Co", "1e", 0.5, 0.5, 0], ["Sn", "2i", 0.2304, 0.7338, 0.5675], ["F", "2i", 0.0199, 0.976, 0.3088], ["F", "2i", 0.1814, 0.4549, 0.3034], ["F", "2i", 0.2385, 0.3499, 0.8739], ["F", "2i", 0.3431, 0.8256, 0.8752]], "relaxed_in": "r²SCAN+U (U = 2.3 eV on Co)", "starting_structure": "a calculated one from the Alexandria database"}, "ground_state": {"method": "r²SCAN+U", "program": "dft", "energy_above_hull_meV_per_atom": 24, "magnetic_order": "antiferromagnetic"}, "notes_on_the_results": {"notes": ["At Sn the calculation gives a contact hyperfine field of size 3.5 T.", "By Löwdin's projections, Sn's valence shell holds 1.80 s and 1.09 p electrons, of which the p orbital along the axis of Vzz holds 0.46 electrons, and the two across it 0.31 each on average. These counts move charge from anions to cations, so they compare only between sites with like neighbours, and to about 0.03 electron. In our tests an imbalance of under 0.2 electron followed the gradient poorly. In a few test crystals an s electron was worth about +3.6 mm/s of shift, and a p electron −0.4.", "The remaining notes are on the crystal's structure and ground state.", "The electrons with a U may settle in several states, and this is the lowest that a search found in this cell."]}, "run_times": {"this_property": ["r²SCAN single point, 3 runs (24 atoms, spin-polarised): from 27 s (32 k-points) to 1.7 min (140 k-points) on 16 vCPUs (AMD EPYC), summing to 3.7 min.", "r²SCAN single point with electric field gradients (24 atoms, 140 k-points, spin-polarised): 74 s on 16 vCPUs (AMD EPYC).", "Together these used 79 vCPU-minutes."]}}